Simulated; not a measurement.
{"series": "NiCl* + H* → Ni* + HCl*, on the clean faces of conductors", "what_changes": "the face", "about": "These values are gathered from the members' own records, and the series may have further members that aren't given here. A pair of members is compared in the methods that have both. The methods disagree on it if two put it in opposite orders, each by more than any stated margin, and it's otherwise too close to tell if one is within that margin. Signs are counted likewise. A percentage is null where the mean size is within the margin. Agreement between methods doesn't show that they're right.", "quantities": [{"quantity": "the reaction's energy, in eV", "methods_and_checks": ["Plane-wave PAW DFT. rev-vdW-DF2 made the structures and vibrations, from starts that learned potentials proposed, and r²SCAN+rVV10, optB88-vdW and RPBE are single points on those structures. optB88-vdW is close kin to rev-vdW-DF2, so their agreement shows little, and RPBE has no dispersion, so it binds large fragments too weakly. A star marks what is adsorbed. Each fragment is alone in its cell on a clean face, where a film that grows is crowded and rough. Energies are electronic, with no zero-point energy unless they say so. Against 9 binding energies of H, O and small molecules on Ru, Rh and Ir, derived from measurements, the mean absolute error was 0.33 eV (29% of the mean size) in rev-vdW-DF2, 0.49 (43%) in r²SCAN+rVV10, 0.33 (29%) in optB88-vdW and 0.29 (25%) in RPBE. In rev-vdW-DF2, all of them were too strong. RPBE's error is mostly that of NH₃ and two alkanes, which it binds too weakly or not at all. In rev-vdW-DF2, 7 differences between them of over 0.2 eV (0.61 on average) were 25% off, and 100% had the right sign. So rev-vdW-DF2 missed our pass mark (0.2 eV and 25%, with differences under 50% off and 85% right in sign). Trends between faces are barely tested. No measured case had a halogen, a precursor or a large ligand, or was on Mo or a compound. In all 26 whole reactions that were checked against tabulated enthalpies (of metal halides, carbonyls and RuO₄), all four methods put the way from the gaseous precursor to the film too far uphill, by a mean 1.6 to 1.9 eV a molecule (47% to 57% of the mean size). Their spread doesn't show this error, and how it's shared among the steps is unknown."], "members": [{"member": "Ni(111)", "rev-vdW-DF2": 1.7, "r²SCAN+rVV10": 1.94, "optB88-vdW": 1.67, "RPBE": 1.53}, {"member": "NiAl(110)", "rev-vdW-DF2": 1.52, "r²SCAN+rVV10": 1.8, "optB88-vdW": 1.49, "RPBE": 1.26}, {"member": "NiSi(010)", "rev-vdW-DF2": 1.39, "r²SCAN+rVV10": 1.63, "optB88-vdW": 1.42, "RPBE": 1.26}, {"member": "NiSi(111)", "rev-vdW-DF2": 1.72, "r²SCAN+rVV10": 1.99, "optB88-vdW": 1.73, "RPBE": 1.6}, {"member": "NiSi₂(111)", "rev-vdW-DF2": 1.16, "r²SCAN+rVV10": 1.35, "optB88-vdW": 1.2, "RPBE": 0.98}, {"member": "Ni₂Al₃(10-11)", "rev-vdW-DF2": 2.36, "r²SCAN+rVV10": 2.66, "optB88-vdW": 2.43, "RPBE": 2.26}, {"member": "δ-Ni₂Si(100)", "rev-vdW-DF2": 1.19, "r²SCAN+rVV10": 1.38, "optB88-vdW": 1.09, "RPBE": 1.01}], "agreement": {"margin": 0.05, "all methods but RPBE": {"on_each_member's_sign": {"agree": 7, "disagree": 0}, "on_each_pair's_order": {"agree": 19, "disagree": 0, "too_close_to_tell": 2}}, "all methods": {"on_each_member's_sign": {"agree": 7, "disagree": 0}, "on_each_pair's_order": {"agree": 18, "disagree": 0, "too_close_to_tell": 3}}, "r²SCAN+rVV10 against rev-vdW-DF2": {"on_each_member's_sign": {"agree": 7, "disagree": 0}, "on_each_pair's_order": {"agree": 19, "disagree": 0, "too_close_to_tell": 2}, "mean_difference": 0.244, "mean_absolute_difference_as_percent_of_the_mean_size": 15.5, "mean_absolute_difference_in_changes_between_members_as_percent_of_their_mean_size": 10.9}, "optB88-vdW against rev-vdW-DF2": {"on_each_member's_sign": {"agree": 7, "disagree": 0}, "on_each_pair's_order": {"agree": 19, "disagree": 0, "too_close_to_tell": 2}, "mean_difference": -0.00143, "mean_absolute_difference_as_percent_of_the_mean_size": 2.8, "mean_absolute_difference_in_changes_between_members_as_percent_of_their_mean_size": 14.3}, "RPBE against rev-vdW-DF2": {"on_each_member's_sign": {"agree": 7, "disagree": 0}, "on_each_pair's_order": {"agree": 18, "disagree": 0, "too_close_to_tell": 3}, "mean_difference": -0.163, "mean_absolute_difference_as_percent_of_the_mean_size": 10.3, "mean_absolute_difference_in_changes_between_members_as_percent_of_their_mean_size": 13.1}}}, {"quantity": "the barrier, as the rise from the reactants to the highest of them, the top and the products, in eV", "methods_and_checks": ["Plane-wave PAW DFT. rev-vdW-DF2 made the structures and vibrations, from starts that learned potentials proposed, and r²SCAN+rVV10, optB88-vdW and RPBE are single points on those structures. optB88-vdW is close kin to rev-vdW-DF2, so their agreement shows little, and RPBE has no dispersion, so it binds large fragments too weakly. A star marks what is adsorbed. Each fragment is alone in its cell on a clean face, where a film that grows is crowded and rough. Energies are electronic, with no zero-point energy unless they say so. Against 15 barriers of small molecules on Ru, Rh, Ir and NiAl, derived from measurements (three are those of functionals that match molecular beams, one of them RPBE), the mean absolute error was 0.41 eV (46% of the mean size) in rev-vdW-DF2, 0.50 (55%) in r²SCAN+rVV10, 0.35 (39%) in optB88-vdW and 0.16 (18%) in RPBE. On average rev-vdW-DF2 put the 7 from the gas 0.56 eV (77%) too low, the 5 splittings on the surface 0.29 eV (31%) too low and the 3 recombinations 0.28 eV (22%) too high. In rev-vdW-DF2, 29 differences between them of over 0.2 eV (0.87 on average) were 58% off, and 86% had the right sign. So rev-vdW-DF2 missed our pass mark (0.2 eV and 25%, with differences under 50% off and 85% right in sign). RPBE met it. Trends between faces are barely tested. No measured case had a halogen, a precursor or a large ligand, or was on Mo or a silicide. In all 26 whole reactions that were checked against tabulated enthalpies (of metal halides, carbonyls and RuO₄), all four methods put the way from the gaseous precursor to the film too far uphill, by a mean 1.6 to 1.9 eV a molecule (47% to 57% of the mean size). Their spread doesn't show this error, and how it's shared among the steps is unknown."], "members": [{"member": "Ni(111)", "note": "On the lowest proposed path DFT couldn't converge this step's saddle, so the barrier is only an estimate, which may be too high or too low. ", "rev-vdW-DF2": 1.7, "r²SCAN+rVV10": 1.94, "optB88-vdW": 1.67, "RPBE": 1.53}, {"member": "NiAl(100)", "note": "On the lowest proposed path DFT couldn't converge this step's saddle, so the barrier is only an estimate, which may be too high or too low. No minimum was found for HCl on this face, so the barrier leaves out the products. With HCl as a gas they lie 2.53 eV above the reactants in rev-vdW-DF2, and 0.26 eV above this top, so freeing it takes at least that much more. ", "rev-vdW-DF2": 2.27, "r²SCAN+rVV10": 2.55, "optB88-vdW": 2.32, "RPBE": 1.99}, {"member": "NiAl(110)", "note": "On the lowest proposed path DFT couldn't converge this step's saddle, so the barrier is only an estimate, which may be too high or too low. ", "rev-vdW-DF2": 1.52, "r²SCAN+rVV10": 1.8, "optB88-vdW": 1.49, "RPBE": 1.26}, {"member": "NiSi(010)", "note": "The top moves an atom of the slab by 0.84 Å, so it doesn't simply lie on the face as that was cut.", "rev-vdW-DF2": 1.54, "r²SCAN+rVV10": 1.78, "optB88-vdW": 1.6, "RPBE": 1.37}, {"member": "NiSi(111)", "r²SCAN+rVV10": 2.41, "optB88-vdW": 2.21, "RPBE": 2.14}, {"member": "NiSi₂(111)", "note": "On the lowest proposed path DFT couldn't converge this step's saddle, so the barrier is only an estimate, which may be too high or too low. ", "rev-vdW-DF2": 1.24, "r²SCAN+rVV10": 1.35, "optB88-vdW": 1.32, "RPBE": 1.2}, {"member": "Ni₂Al₃(10-11)", "note": "On the lowest proposed path DFT couldn't converge this step's saddle, so the barrier is only an estimate, which may be too high or too low. ", "rev-vdW-DF2": 2.39, "r²SCAN+rVV10": 2.7, "optB88-vdW": 2.45, "RPBE": 2.26}, {"member": "δ-Ni₂Si(100)", "note": "The saddle's mode hardly changes the reacting Ni–Cl or Cl–H distance, so it's mainly another motion, such as a turn, a slide or an approach to the slab.", "rev-vdW-DF2": 1.29, "r²SCAN+rVV10": 1.47, "optB88-vdW": 1.21, "RPBE": 1.1}]}]}